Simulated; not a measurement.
{"formula": "Cd2OSe", "space_group": "I-42d", "property": "point defect", "of": {"defect": "O vacancy"}, "method": {"name": "DD-RSH-CAM supercell at one k-point, with the atoms held where r²SCAN left them after a search in PBEsol, and corrected for its size", "program": "VASP 6.6.1, with our DFT code for the band gap and the permittivities, and pydefect 0.10.1 for the correction", "known_error": "Seven anion vacancies' levels were 0.2 eV from measured ones on average."}, "notes": ["The remaining notes are on the crystal's structure and ground state.", "The gap of an oxide of Zn, Cd, In or tetravalent Sn in r²SCAN is often half the real one."], "caution": "Some of these results are doubtful; see the notes after them.", "values": {"host_band_gap_eV": 1.14, "stable_charges": [2, 1, 0], "further_charges_may_be_stable": true, "transition_levels": [{"charges": "+2/+1", "above_valence_band_eV": 1.1, "below_conduction_band_eV": 0.03, "kind": "shallow donor"}, {"charges": "+1/0", "above_valence_band_eV": 1.14, "below_conduction_band_eV": 0.0, "kind": "shallow donor"}]}, "structure": {"cell": {"a": 5.609, "c": 10.962}, "sites": [["Cd", "8d", 0.1815, 0.25, 0.125], ["O", "4a", 0, 0, 0], ["Se", "4b", 0, 0, 0.5]], "relaxed_in": "r²SCAN", "starting_structure": "a calculated one from the Alexandria database"}, "ground_state": {"method": "r²SCAN", "program": "our DFT code", "energy_above_hull_meV_per_atom": 84, "magnetic_order": "none"}, "notes_on_the_results": {"notes": ["Those differ slightly, which adds to the error of any difference between the runs, and can by itself fail a check.", "Charges from +2 to 0 were calculated, in a supercell of 48 atoms whose images lie 10.4 Å apart. There, at one mean-value k-point, away from Γ, VASP relaxed seven defect structures with PBEsol, and then, with r²SCAN, the best at each charge that the defect held. A relaxation stops, often at its first step in the second functional, once it is predicted to gain under 4 meV more in the first or 8 meV in the second, and that gain is counted. One that runs out of steps may have up to 50 meV left. The size correction (after Kumagai and Oba) uses a static permittivity of 12.2 to 12.7 by axis, from our DFT code's perturbation theory with r²SCAN. That functional gives this crystal a direct gap of only 0.29 eV, so the permittivity is a rough one, from a coarse k-mesh that avoids the points of high symmetry.", "VASP then ran DD-RSH-CAM on three of the defect's structures and on the perfect cell, with the atoms held. Those are the states that were stable in r²SCAN or might become so, and the hybrid hasn't tested any other charge. The valence-band top is the perfect cell's highest level, moved by r²SCAN's step from its k-point to the true top, and the gap of 1.1 eV is DD-RSH-CAM's by our DFT code. DD-RSH-CAM's share of exact exchange falls from 100% at short range to 13% at long range, which is the inverse of the crystal's electronic permittivity, and is half way between at 0.4 Å.", "As the Fermi level rises through the gap, the defect's charge goes from +2 to +1, then 0. (+2/+1) is shallow: no deeper state of its electron was found, and a hydrogen-like model with a calculated band mass of 0.092 free-electron masses binds it by roughly 0.033 eV. (+1/0) is shallow: no deeper state of its electron was found, and a hydrogen-like model with a calculated band mass of 0.092 free-electron masses binds it by under 0.01 eV. No negative state was found to be stable in the gap.", "Counting from the valence-band top, the study from r²SCAN's energies, in HSE06's gap of 0.8 eV, has (+2/0) at 0.76 eV. That puts (+2/0) 0.08 eV below HSE06's conduction-band bottom.", "At a charge of +2, its 4 nearest Cd (at first 2.21 Å away) move about 0.7 Å outwards.", "No run was made at a negative charge, since the search stops where PBEsol shows no level of the defect's own for more electrons, so such a state isn't ruled out.", "A shallow level's depth isn't the hybrid's own, since the model takes its mass and permittivity from the study in r²SCAN. In our tests on nine oxides of Zn, Cd or main-group metals, DD-RSH-CAM's gap was always wider than the measured one, by 0.7 eV on average. So this gap may be too wide, and levels may lie nearer one edge or both than is given."]}, "run_times": {"this_property": ["Our DFT code, r²SCAN DFPT permittivity and Born charges with their ground state (8 atoms, 245 k-points, further k-points of its own for the field's response): 34 s on 16 vCPUs (AMD EPYC).", "Our DFT code, RPA@r²SCAN dielectric matrix at one q-point with its ground state (8 atoms, 4 k-points, 719 empty bands, 150 eV screening cutoff): 11 s on 16 vCPUs (AMD EPYC).", "Our DFT code, DD-RSH-CAM single point (8 atoms, 5×5×5 k-mesh): 74 s on 16 vCPUs (AMD EPYC).", "Our DFT code, r²SCAN single point (8 atoms, 75 k-points): 8 s on 4 vCPUs (Intel Xeon Platinum 8375C).", "Our DFT code, HSE06 single point (8 atoms, 5×5×5 k-mesh): 34 s on 16 vCPUs (AMD EPYC).", "Our DFT code, HSE06 single point with band energies (8 atoms, 5×5×5 k-mesh, bands at 3 k-points): 47 s on 16 vCPUs (AMD EPYC).", "Our DFT code, r²SCAN single point with band energies (8 atoms, 5×5×5 k-mesh, bands at 4 k-points): 7 s on 4 vCPUs (AMD EPYC).", "Our DFT code, r²SCAN DFPT permittivity and Born charges with their ground state (8 atoms, 75 k-points): 7.1 min on 4 vCPUs (Intel Xeon 6975P-C).", "Our DFT code, r²SCAN DFPT Γ-point phonons with their ground state (8 atoms, 75 k-points): 57 min on 4 vCPUs (Intel Xeon Platinum 8375C).", "pydefect, finite-size charge corrections, 8 runs: 2 to 3 s each on 4 vCPUs, summing to 19 s.", "Its runs, timed or not, include those on the perfect crystal, and the semilocal search for the defect's structures."]}}